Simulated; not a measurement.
{"formula": "C12H14N2O", "space_group": "P2_1", "property": "band gap", "method": {"name": "HSE06, without phonons or spin–orbit coupling, but for the values that name the coupling", "program": "dft", "known_error": "In our tests on crystals of molecules or rare-gas atoms, HSE06's gap was 2 to 4.6 eV narrower than our G₀W₀'s and 3.8 narrower than one measured band gap, though 0.3 above one edge of absorption."}, "notes": ["HSE06's band edges were sought on its k-mesh, at points where the ground state's bands lie at or near their edges, and where its own levels pointed to a narrower gap. So a place that symmetry doesn't fix is usually taken from those bands, and is only rough.", "Coordinates of k are in the reciprocal axes of the conventional cell."], "structure": {"cell": {"a": 7.787, "b": 5.848, "c": 11.439, "beta": 90.06}, "sites": [["C", "2a", 0.02, 0, 0.3932], ["C", "2a", 0.063, 0.3407, 0.3188], ["C", "2a", 0.1095, 0.7994, 0.6711], ["C", "2a", 0.1687, 0.8899, 0.9902], ["C", "2a", 0.221, 0.0334, 0.0803], ["C", "2a", 0.244, 0.6758, 0.9768], ["C", "2a", 0.3284, 0.1075, 0.369], ["C", "2a", 0.3497, 0.9663, 0.1581], ["C", "2a", 0.3701, 0.6055, 0.0553], ["C", "2a", 0.4121, 0.2751, 0.454], ["C", "2a", 0.416, 0.1268, 0.2499], ["C", "2a", 0.4217, 0.749, 0.1457], ["H", "2a", 0.0482, 0.8337, 0.4295], ["H", "2a", 0.0709, 0.9475, 0.9294], ["H", "2a", 0.1336, 0.4858, 0.2858], ["H", "2a", 0.1645, 0.2021, 0.0884], ["H", "2a", 0.215, 0.9122, 0.6916], ["H", "2a", 0.2053, 0.565, 0.9053], ["H", "2a", 0.2847, 0.3764, 0.5923], ["H", "2a", 0.3429, 0.9337, 0.4025], ["H", "2a", 0.3875, 0.4502, 0.4237], ["H", "2a", 0.4038, 0.3033, 0.2197], ["H", "2a", 0.4312, 0.4406, 0.044], ["H", "2a", 0.4474, 0.5946, 0.7357], ["H", "2a", 0.4488, 0.7483, 0.5521], ["H", "2a", 0.4774, 0.1961, 0.7943], ["O", "2a", 0.3581, 0.2445, 0.5703], ["N", "2a", 0.1352, 0.5857, 0.6244], ["N", "2a", 0.1438, 0.1479, 0.3605]], "relaxed_in": "r²SCAN+rVV10", "starting_structure": "a measured one from the Crystallography Open Database"}, "values": {"band_gap_eV": 5.18, "gap_type": "indirect", "valence_top_at": "Γ", "conduction_bottom_at": "near k = (0.01, 0.46, −0.43)", "least_direct_gap_eV": 5.23, "least_direct_gap_at": "zone-boundary point k = (0.5, 0, −0.5)", "band_gap_with_spin_orbit_eV": 5.18}, "ground_state": {"method": "r²SCAN+rVV10", "program": "dft", "energy_above_hull_meV_per_atom": 169, "band_gap_eV": 4.34, "magnetic_order": "none"}, "notes_on_the_results": {"notes": ["Spin–orbit coupling doesn't change the gap in r²SCAN on this structure, and so is taken not to change HSE06's.", "The remaining notes are on the crystal's structure and ground state.", "Its volume ends 8% smaller than in the measured structure from which it began. The calculation leaves out thermal and zero-point expansion."]}, "run_times": {"this_property": ["HSE06 single point with band energies (58 atoms, 12 k-points, bands at 9 k-points): 37 s on 16 vCPUs (AMD EPYC).", "r²SCAN single point, 2 runs (58 atoms): 7 s (18 k-points) and 19 s (80 k-points) on 16 vCPUs (AMD EPYC).", "r²SCAN single point with band energies, 4 runs (58 atoms, 18 k-points): from 9 s (bands at 19 k-points) to 23 s (bands at 59 k-points) on 16 vCPUs (AMD EPYC), summing to 63 s.", "r²SCAN+SOC single point with band energies (58 atoms, 18 k-points, with a search for the band edges over many further k-points): 2.5 min on 16 vCPUs (Intel Xeon).", "Together these used 74 vCPU-minutes.", "Of these, the runs added for a study of the band edges with spin–orbit coupling (methods run: r²SCAN, r²SCAN+SOC) used 64 vCPU-minutes.", "A calculation may also rest on runs that weren't added for it."]}}